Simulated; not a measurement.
{"formula": "Ca2MgWO6", "space_group": "C2/m", "property": "band gap under pressure", "method": {"name": "r²SCAN, from cells of slightly less and more volume with the shape and atoms relaxed, at 0 K", "program": "dft", "known_error": "In our tests of r²SCAN on nine mostly stiff crystals without moments, the gap's dE/d ln V was on average 1.0 eV from the measured one and its dE/dP 7 meV per GPa, though a soft crystal's error per GPa can be many times that."}, "notes": ["The slopes leave out spin–orbit coupling, which can change them.", "The remaining notes are on the crystal's structure and ground state.", "In a wide-gap oxide of Ti, V, Nb, Ta, Mo or W, the gap in r²SCAN is typically 0 to 15% below the measured edge of absorption, by our tests."], "structure": {"cell": {"a": 9.448, "b": 5.486, "c": 5.484, "beta": 125.19}, "sites": [["Ca", "4i", 0.2497, 0, 0.733], ["Mg", "2a", 0, 0, 0], ["W", "2d", 0, 0.5, 0.5], ["O", "4i", 0.2617, 0, 0.1664], ["O", "8j", 0.052, 0.2562, 0.312]], "relaxed_in": "r²SCAN", "starting_structure": "a calculated one from the Alexandria database"}, "values": {"gap_slope_with_pressure_meV_per_GPa": 12.0, "gap_slope_with_log_volume_eV": -1.78, "least_direct_gap_slope_with_log_volume_eV": -1.78, "hydrostatic_bulk_modulus_GPa": 148}, "ground_state": {"method": "r²SCAN", "program": "dft", "energy_above_hull_meV_per_atom": 19, "band_gap_eV": 3.64, "band_gap_with_spin_orbit_eV": 3.58, "magnetic_order": "none"}, "notes_on_the_results": {"notes": ["With 2% less and more volume (steps of 0.02 in ln V), and the shape and atoms relaxed, the pressure changes by +3.10 and −2.82 GPa, which is a bulk modulus of 148 GPa. Each 1% of volume changes a by 0.33%, b by 0.36% and c by 0.24%, and the angles too.", "The r²SCAN gap changes by +36 meV when squeezed and by −35 meV when stretched, so dE/d ln V is −1.78 eV and dE/dP is 12.0 meV per GPa.", "The gap stays direct, so the least direct gap has nearly the same slope.", "The remaining notes are on the crystal's structure and ground state.", "The crystal lies 19 meV per atom above another structure of this formula, a measured one (COD 2013468) in space group P2_1/c."]}, "run_times": {"this_property": ["r²SCAN relaxation in a fixed cell, 7 runs (10 atoms, 7×7×7 k-mesh): from 7 s (2 steps) to 23 s (4 steps) on 16 vCPUs, summing to 86 s.", "r²SCAN single point with band energies, 3 runs (10 atoms): from 14 s (4×4×4 k-mesh, bands at 67 k-points) to 16 s (72 k-points, bands at 81 k-points) on 4 vCPUs (Intel Xeon), summing to 45 s.", "Together these used 26 vCPU-minutes."]}}